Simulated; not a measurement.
{"material": "amorphous SiO₂/largely crystalline HfO₂ with an oxide layer of 75% P and 25% La", "family": "dipole layers between amorphous silica and largely crystalline hafnia", "design": {"dopant": "La", "codopant": "P", "share": 75}, "added_cations_1e14_per_cm2": {"La": 1.81, "P": 5.44}, "method": "Learned potentials made this structure. NEP89 quenched the two films, and PET-MAD relaxed them, and then, with every mass set to 25 u, melted the middle of the stack at 5000 K, held it at 3200 K for 4.5 ps, cooled it to 1400 K in 9 ps and then to 100 K, and relaxed it. r²SCAN at 500 eV (PAW, Γ point, dipole correction) then relaxed it for up to 12 steps, towards 0.12 eV/Å. Atoms tagged 0 stayed where the potentials put them, and those tagged 2 moved as one body. The undoped stacks' and crystalline oxides' values were calculated beforehand in the DFT code, with the same PAW files. A threshold shift is the vacuum step of a blank, which is the same stack with a layer of HfO₂, less this stack's. In trials with P alone, no chain of bonds joined the silica to the hafnia in 3 of 16 cells. The shift of such a cell is that of two separate faces with the oxide between them, and not of a bonded gate stack.", "check_against_measurements": "This method missed its check: for six elements, differences between mean shifts were 0.32 V off, where 0.25 was allowed and predicting no change gives 0.44. That supports a large change's direction, and not its size. The other quantities are unchecked. No measured shift was compared for P.", "limits": "There is no silicon channel, gate metal or fixed charge, and the layer was put at the interface by hand. The potentials have no explicit long-range electrostatics. PET-MAD's energies favour large dipoles more than r²SCAN's do, so it probably exaggerates differences between layers. The slab's free faces can set its gap. The melt's height is fixed by an assumed volume for each oxide, which the added thickness mostly repeats.", "note": "This is one small glass. Its step scatters from glass to glass by 0.6 to 1.2 V, depending on the layer, so only the mean of many is a prediction. A state's shares are as the DFT code divides it among the atoms, and another division would give other shares.", "zero_of_the_shifts": "The blank only adds HfO₂ to HfO₂, which should shift nothing, yet its vacuum step lies 0.26 ± 0.05 V from that of the stack with no layer, for an unknown cause. So the zero of these shifts is unsure by about that much, and those from the blank were mostly more negative than the measured ones.", "threshold_shift_of_all_cells_V": {"mean": -0.51, "standard_error": 0.103, "cells": 127, "mean_from_the_stack_with_no_layer": -0.246}, "r2SCAN": {"vacuum_step_hafnia_less_silica_eV": -0.981, "slab_gap_eV": 4.442, "highest_filled_state_shares": {"O": 0.96, "Si": 0.0, "Hf": 0.01, "La": 0.01, "P": 0.02}, "lowest_empty_state_shares": {"O": 0.39, "Si": 0.0, "Hf": 0.61, "La": 0.0, "P": 0.0}, "threshold_shift_V": -0.447, "largest_force_left_eV_per_angstrom": 0.075, "dopants": {"La": {"effective_coordination_number": 5.25, "oxygen_bond_angstrom": 2.398, "share_of_its_oxygens_on_Si": 0.09, "share_of_its_oxygens_on_Hf": 0.36}, "P": {"effective_coordination_number": 3.9, "oxygen_bond_angstrom": 1.534, "share_of_its_oxygens_on_Si": 0.18, "share_of_its_oxygens_on_Hf": 0.45}}, "Si_O_Si_bridges": 45, "oxygens_on_one_Si": 6, "O_O_bonds": 0}, "structure_from_the_learned_potentials": {"cell_angstrom": [10.5, 10.5, 30.0], "elements": "O Si Si Si O O O Si O O O Si Si O Si O Si Si Si O Si O O Si O O O Si Si O O O O O Si O O Si O O Si O O O O Si O O Si O O O O Si O Si O O O Si Si O O Si O O O O O O O O O O O O O O O Hf O O O Hf O O O Hf O O Hf O Hf O O O O Hf O O O Hf O O Hf O O Hf Hf Hf O O O Hf O Hf O O O O O Hf Hf Hf Hf O O O Hf Hf O O Hf O O O Hf Hf Hf O Hf O O O O O O O O La O O O P P O O O P O P P O O O O P O La O", "tags": "00111100000110111001000110100110001110100111110011010100111110001101111012212111111212121221211121122221122121122121221212122111122212221121222111111111111111111111111111", "positions_angstrom": [[3.377, 3.662, 5.809], [4.443, 4.417, 6.793], [7.378, 6.84, 8.768], [9.433, 9.19, 15.564], [8.447, 6.651, 12.689], [2.206, 7.36, 11.606], [4.053, 10.207, 8.258], [3.452, 9.07, 7.255], [10.32, 10.194, 5.623], [0.429, 7.787, 6.906], [9.6, 4.135, 7.121], [3.145, 10.296, 11.769], [4.994, 0.221, 9.49], [0.727, 4.237, 5.166], [4.783, 5.038, 12.275], [4.844, 1.837, 9.65], [1.031, 8.333, 11.082], [1.226, 7.245, 8.254], [0.24, 4.218, 8.239], [5.065, 3.961, 13.424], [5.361, 7.169, 6.738], [0.87, 9.965, 8.078], [9.397, 2.346, 5.132], [9.842, 7.266, 13.286], [0.914, 1.335, 9.754], [4.699, 8.564, 6.351], [7.427, 3.833, 14.149], [9.644, 3.925, 5.534], [10.428, 0.563, 8.753], [1.785, 9.742, 11.109], [9.163, 10.432, 9.631], [4.219, 6.012, 6.67], [7.773, 5.666, 7.765], [6.551, 6.678, 5.746], [1.73, 2.106, 10.899], [4.902, 4.31, 10.817], [10.038, 3.796, 9.634], [0.819, 9.331, 6.578], [8.879, 3.977, 12.06], [2.749, 7.837, 8.093], [1.814, 3.294, 6.012], [8.247, 8.214, 8.75], [3.679, 4.097, 18.705], [8.706, 10.156, 14.416], [5.809, 6.361, 12.239], [1.77, 6.012, 12.362], [6.019, 4.172, 6.4], [0.948, 5.666, 8.351], [7.862, 9.421, 9.78], [6.556, 10.302, 9.344], [9.992, 1.498, 7.5], [0.604, 2.747, 11.853], [1.41, 1.772, 5.602], [4.164, 3.319, 9.766], [2.364, 9.515, 6.127], [7.235, 5.285, 6.256], [6.874, 1.278, 14.847], [2.605, 3.259, 10.202], [0.571, 7.85, 9.624], [10.29, 3.985, 11.218], [7.233, 6.986, 11.643], [4.112, 3.984, 8.318], [5.928, 7.349, 8.265], [10.37, 1.303, 5.918], [7.439, 6.186, 10.242], [0.737, 5.268, 11.349], [1.483, 3.366, 7.61], [7.403, 8.594, 11.176], [4.44, 10.024, 10.859], [9.949, 4.032, 14.348], [3.197, 5.348, 12.647], [8.346, 4.826, 5.139], [6.429, 3.49, 16.634], [3.408, 5.332, 23.05], [10.407, 0.082, 23.047], [8.588, 6.694, 21.258], [6.907, 7.86, 22.86], [3.421, 1.509, 19.166], [0.132, 6.498, 19.086], [3.187, 7.913, 20.806], [8.764, 3.885, 17.46], [3.746, 9.604, 19.965], [3.84, 3.578, 16.106], [10.408, 3.858, 24.436], [10.407, 1.012, 19.302], [8.656, 2.565, 24.808], [6.964, 1.65, 19.127], [1.657, 1.195, 23.33], [2.972, 9.768, 15.678], [5.157, 7.817, 24.816], [3.408, 3.857, 24.433], [2.114, 5.089, 17.146], [5.159, 1.194, 23.33], [6.658, 9.833, 20.282], [5.576, 9.953, 17.641], [5.149, 6.943, 21.166], [3.406, 2.606, 22.847], [5.217, 0.373, 19.27], [5.189, 4.146, 20.802], [1.661, 5.005, 24.867], [3.407, 0.079, 23.044], [8.658, 6.45, 23.347], [1.657, 2.564, 24.801], [8.794, 3.774, 20.708], [3.53, 2.842, 20.732], [8.658, 10.261, 24.864], [10.408, 5.334, 23.055], [7.07, 7.948, 20.714], [10.407, 9.114, 24.443], [5.144, 5.677, 19.383], [1.618, 6.577, 21.242], [5.158, 2.564, 24.802], [10.4, 2.61, 22.849], [10.498, 2.767, 20.6], [5.158, 5.004, 24.866], [10.33, 7.596, 20.664], [10.399, 7.861, 22.861], [8.655, 7.818, 24.822], [8.603, 9.184, 16.911], [6.906, 2.608, 22.848], [3.295, 6.608, 19.317], [8.657, 1.198, 23.333], [6.994, 3.006, 20.667], [5.16, 6.446, 23.344], [6.909, 3.857, 24.435], [1.597, 1.349, 16.196], [5.165, 1.564, 21.181], [0.712, 6.384, 13.563], [5.563, 2.882, 14.955], [3.408, 9.113, 24.439], [6.91, 5.333, 23.052], [1.659, 10.26, 24.861], [8.484, 0.292, 19.513], [5.156, 10.26, 24.862], [1.655, 7.818, 24.814], [8.659, 5.006, 24.868], [1.624, 5.285, 19.318], [1.87, 0.179, 19.592], [6.908, 9.112, 24.442], [6.773, 4.458, 18.854], [1.658, 6.447, 23.344], [6.908, 0.08, 23.047], [3.405, 7.858, 22.859], [1.361, 9.025, 20.584], [9.162, 1.556, 15.962], [5.233, 9.189, 14.862], [10.303, 8.357, 12.15], [2.802, 1.362, 11.846], [1.734, 1.433, 21.198], [6.441, 8.093, 16.728], [8.615, 1.292, 21.187], [8.942, 8.912, 20.008], [0.515, 9.644, 15.581], [7.38, 4.464, 17.373], [1.665, 10.369, 16.324], [0.572, 3.599, 18.832], [1.81, 3.97, 20.903], [8.862, 1.922, 13.468], [8.371, 1.128, 14.766], [1.69, 9.84, 17.74], [4.117, 10.143, 14.622], [3.589, 4.612, 17.182], [4.341, 1.137, 14.675], [4.627, 5.744, 17.228], [7.351, 5.844, 16.766], [6.409, 7.219, 18.993], [8.765, 3.537, 13.573], [9.432, 7.788, 14.761], [0.248, 3.34, 16.521], [3.406, 9.751, 13.275]]}, "structure_after_r2SCAN": {"cell_angstrom": [10.5, 10.5, 30.0], "elements": "O Si Si Si O O O Si O O O Si Si O Si O Si Si Si O Si O O Si O O O Si Si O O O O O Si O O Si O O Si O O O O Si O O Si O O O O Si O Si O O O Si Si O O Si O O O O O O O O O O O O O O O Hf O O O Hf O O O Hf O O Hf O Hf O O O O Hf O O O Hf O O Hf O O Hf Hf Hf O O O Hf O Hf O O O O O Hf Hf Hf Hf O O O Hf Hf O O Hf O O O Hf Hf Hf O Hf O O O O O O O O La O O O P P O O O P O P P O O O O P O La O", "tags": "00111100000110111001000110100110001110100111110011010100111110001101111012212111111212121221211121122221122121122121221212122111122212221121222111111111111111111111111111", "positions_angstrom": [[3.377, 3.662, 5.809], [4.443, 4.417, 6.793], [7.39, 6.851, 8.759], [9.711, 9.276, 15.545], [8.542, 6.747, 12.683], [2.314, 7.346, 11.532], [4.053, 10.207, 8.258], [3.452, 9.07, 7.255], [10.32, 10.194, 5.623], [0.429, 7.787, 6.906], [9.6, 4.135, 7.121], [3.265, 10.31, 11.77], [5.038, 0.236, 9.45], [0.727, 4.237, 5.166], [4.886, 5.038, 12.276], [4.907, 1.851, 9.606], [1.145, 8.346, 11.053], [1.226, 7.245, 8.254], [0.24, 4.218, 8.239], [5.21, 3.964, 13.411], [5.361, 7.169, 6.738], [0.87, 9.965, 8.078], [9.397, 2.346, 5.132], [9.963, 7.334, 13.26], [0.925, 1.315, 9.765], [4.699, 8.564, 6.351], [7.572, 3.944, 14.156], [9.644, 3.925, 5.534], [10.428, 0.563, 8.753], [1.935, 9.731, 11.072], [9.173, 10.439, 9.625], [4.219, 6.012, 6.67], [7.773, 5.666, 7.765], [6.551, 6.678, 5.746], [1.776, 2.079, 10.894], [4.956, 4.306, 10.811], [10.066, 3.804, 9.647], [0.819, 9.331, 6.578], [9.011, 4.084, 12.098], [2.749, 7.837, 8.093], [1.814, 3.294, 6.012], [8.26, 8.223, 8.705], [3.99, 4.247, 18.706], [9.006, 10.283, 14.416], [5.907, 6.369, 12.236], [1.889, 6.02, 12.329], [6.019, 4.172, 6.4], [0.948, 5.666, 8.351], [7.879, 9.428, 9.74], [6.587, 10.3, 9.261], [9.992, 1.498, 7.5], [0.666, 2.743, 11.85], [1.41, 1.772, 5.602], [4.209, 3.32, 9.763], [2.364, 9.515, 6.127], [7.235, 5.285, 6.256], [7.135, 1.353, 14.94], [2.653, 3.224, 10.191], [0.596, 7.863, 9.627], [10.388, 4.0, 11.218], [7.313, 7.019, 11.636], [4.112, 3.984, 8.318], [5.928, 7.349, 8.265], [10.37, 1.303, 5.918], [7.513, 6.215, 10.236], [0.881, 5.247, 11.319], [1.483, 3.366, 7.61], [7.443, 8.621, 11.142], [4.553, 10.062, 10.848], [10.098, 4.163, 14.388], [3.31, 5.37, 12.665], [8.346, 4.826, 5.139], [6.705, 3.583, 16.635], [3.736, 5.519, 23.034], [10.735, 0.268, 23.031], [8.922, 6.871, 21.246], [7.234, 8.046, 22.843], [3.738, 1.668, 19.139], [0.462, 6.692, 19.059], [3.51, 8.076, 20.786], [9.054, 4.002, 17.427], [4.065, 9.769, 19.955], [4.121, 3.677, 16.13], [10.736, 4.045, 24.419], [10.728, 1.188, 19.3], [8.984, 2.751, 24.791], [7.282, 1.801, 19.105], [1.985, 1.381, 23.313], [3.258, 9.85, 15.684], [5.484, 8.003, 24.799], [3.736, 4.043, 24.416], [2.427, 5.232, 17.131], [5.487, 1.38, 23.313], [6.98, 9.995, 20.266], [5.878, 10.07, 17.624], [5.479, 7.11, 21.144], [3.734, 2.792, 22.83], [5.537, 0.523, 19.235], [5.502, 4.316, 20.802], [1.989, 5.191, 24.85], [3.735, 0.265, 23.028], [8.985, 6.637, 23.33], [1.984, 2.751, 24.784], [9.105, 3.932, 20.693], [3.852, 3.005, 20.711], [8.986, 10.448, 24.847], [10.736, 5.521, 23.038], [7.401, 8.111, 20.686], [10.734, 9.3, 24.426], [5.468, 5.837, 19.374], [1.941, 6.741, 21.22], [5.485, 2.75, 24.785], [10.728, 2.796, 22.832], [10.811, 2.932, 20.584], [5.486, 5.19, 24.849], [10.653, 7.774, 20.642], [10.726, 8.047, 22.844], [8.982, 8.004, 24.805], [8.886, 9.289, 16.891], [7.234, 2.794, 22.831], [3.622, 6.772, 19.299], [8.985, 1.384, 23.316], [7.306, 3.16, 20.647], [5.487, 6.632, 23.327], [7.237, 4.043, 24.418], [1.844, 1.429, 16.062], [5.491, 1.734, 21.156], [0.822, 6.433, 13.505], [5.797, 2.952, 14.973], [3.735, 9.299, 24.422], [7.237, 5.519, 23.035], [1.986, 10.446, 24.844], [8.8, 0.459, 19.508], [5.484, 10.446, 24.845], [1.982, 8.004, 24.797], [8.987, 5.192, 24.851], [1.933, 5.462, 19.302], [2.192, 0.343, 19.583], [7.235, 9.298, 24.425], [7.075, 4.588, 18.833], [1.985, 6.633, 23.327], [7.236, 0.266, 23.031], [3.733, 8.044, 22.842], [1.693, 9.187, 20.567], [9.455, 1.663, 15.984], [5.488, 9.262, 14.795], [10.432, 8.418, 12.13], [2.856, 1.358, 11.852], [2.06, 1.601, 21.181], [6.73, 8.194, 16.689], [8.934, 1.462, 21.175], [9.264, 9.083, 19.996], [0.808, 9.664, 15.557], [7.665, 4.569, 17.346], [1.93, 10.461, 16.28], [0.862, 3.788, 18.817], [2.134, 4.139, 20.882], [9.046, 2.048, 13.506], [8.631, 1.232, 14.816], [1.951, 10.02, 17.726], [4.36, 10.207, 14.581], [3.894, 4.744, 17.184], [4.593, 1.2, 14.6], [4.934, 5.87, 17.199], [7.626, 5.943, 16.726], [6.745, 7.36, 18.97], [8.927, 3.652, 13.614], [9.606, 7.883, 14.734], [0.55, 3.443, 16.524], [3.584, 9.791, 13.271]]}, "run_times": ["melt and quench of 2 cells with the learned potential PET-MAD, 64 runs (170 atoms): 2,454 to 5,757 s each on 4 vCPUs (AMD EPYC, Intel Xeon).", "r²SCAN relaxation, 128 runs (170 atoms): 108 to 1,222 s each on 16 vCPUs (AMD EPYC, Intel Xeon).", "HSE06 single point, 4 runs (170 atoms): 408 to 921 s each on 16 vCPUs (AMD EPYC, Intel Xeon)."]}